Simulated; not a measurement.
{"formula": "HfZr2TiN", "space_group": "P4/mmm", "property": "plasma frequency and Fermi velocity", "method": {"name": "r²SCAN", "program": "The DFT code and BoltzTraP2 26.3.1", "known_error": "In our tests on 28 metals, its plasma frequencies missed the measured ones by 13% in the median and were mostly too high, most of all in the magnets Fe and FeSn, at 1.7 and 2.6 times the measured."}, "notes": ["BoltzTraP2 interpolated the bands from 540 irreducible k-points. The sums over the Fermi surface are at 300 K, without spin–orbit coupling. The plasma frequency is Drude's, unscreened. All electrons are taken to have one mean free path λ, which isn't calculated. Correlations that make electrons heavier are left out."], "values": {"plasma_frequency_eV": 4.33, "rms_fermi_velocity_1e5_m_per_s": 3.49, "resistivity_times_mean_free_path_1e-16_ohm_m2": 9.88, "lowest_plasma_frequency_eV": 3.82, "highest_plasma_frequency_eV": 4.57, "resistivity_times_mean_free_path_along_best_axis_1e-16_ohm_m2": 8.81, "resistivity_times_mean_free_path_along_worst_axis_1e-16_ohm_m2": 13.1}, "structure": {"cell": {"a": 4.607, "c": 4.126}, "sites": [["Hf", "1a", 0, 0, 0], ["Zr", "2e", 0, 0.5, 0.5], ["Ti", "1c", 0.5, 0.5, 0], ["N", "1d", 0.5, 0.5, 0.5]], "relaxed_in": "r²SCAN", "starting_structure": "a calculated one from the Alexandria database"}, "ground_state": {"method": "r²SCAN", "program": "dft", "energy_above_hull_meV_per_atom": 93, "magnetic_order": "none"}, "notes_on_the_results": {"notes": ["The plasma frequency is 4.57 eV in the ab plane and 3.82 along c, with a root mean square of 4.33. On their own k-mesh, these sums have 1.03 states per eV and atom at the Fermi level.", "The resistivity times λ is 8.81 × 10⁻¹⁶ Ω m² in the ab plane and 13.1 along c, with a harmonic mean of 9.88."]}, "run_times": {"this_property": ["r²SCAN single point with band energies, 4 runs (5 atoms, 490 k-points): from 12 s (bands at 90 k-points) to 18 s (bands at 320 k-points) on 4 vCPUs (AMD EPYC), summing to 59 s.", "r²SCAN single point with band energies (5 atoms, 490 k-points, bands at 540 k-points): 6 s on 16 vCPUs (Intel Xeon).", "BoltzTraP2, band interpolation and Boltzmann transport, 3 runs (5 atoms): from 4 s (5 bands, 90 irreducible k-points) to 6 s (6 bands, 540 irreducible k-points) on 4 vCPUs (Intel Xeon), summing to 14 s.", "Together these used 6.5 vCPU-minutes."]}}